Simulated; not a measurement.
{"formula": "CaSn4Te5", "space_group": "I4/mmm", "property": "relaxed structure and formation energy", "method": {"name": "r²SCAN+rVV10", "program": "our DFT code", "known_error": "On compounds with a large volume per atom in our tests, it missed measured formation enthalpies by 0.06 eV per atom and volumes by 1.7% on average. Its competing phases and elements may have used any of our builds. Put on one zero, their energies agreed within 0.13 meV per atom in nine of ten, but about one magnetic run in fifty ended in another state."}, "notes": ["The values with spin–orbit coupling rest on a further run, with no atom moved. All the others leave it out. In our tests on six compounds, our DFT code and VASP differed by 0.01 eV per atom on average in the coupling's effect on the formation energy.", "The hull is built from a list of measured and predicted phases of these elements, in the same method. Most of those were relaxed by a learned potential and then loosely by DFT, which in a few left the potential's cell as it was.", "A label such as Sn1 counts that element's sites, in the structure's order.", "The formation energy is relative to fcc Ca, grey Sn and trigonal Te.", "Its two gaps alone don't show whether spin–orbit coupling has inverted the bands.", "With spin–orbit coupling a gap in r²SCAN+rVV10 is usually too narrow, unless the bands are inverted, so it needn't be nearer the real one than the gap without."], "caution": "Some of these results are doubtful; see the notes after them.", "values": {"formation_energy_eV_per_atom": -0.602, "energy_above_hull_meV_per_atom": 10, "cohesive_energy_eV_per_atom": 3.46, "band_gap_eV": 0.37, "gap_is_direct": true, "least_direct_gap_eV": 0.37, "density_g_per_cm3": 6.0, "volume_Å3_per_atom": 31.92, "magnetic_order": "none", "formation_energy_with_spin_orbit_eV_per_atom": -0.589, "band_gap_with_spin_orbit_eV": 0.17, "least_direct_gap_with_spin_orbit_eV": 0.17, "dimensions_of_bonding": 3, "is_polar": false, "nearest_neighbours_Å": {"Sn–Te": 3.16, "Ca–Te": 3.17}, "neighbours": {"Ca": "6 Te (4 at 3.17 and 2 at 3.19 Å) [CaTe₆ octahedron]", "Sn1": "6 Te (1 at 3.16, 4 at 3.17 and 1 at 3.19 Å) [SnTe₆ octahedron]", "Sn2": "6 Te (5 at 3.17 and 1 at 3.19 Å) [SnTe₆ octahedron]", "Te1": "4 Ca at 3.17 Å and 2 Sn at 3.19 Å", "Te2": "5 Sn (4 at 3.17 and 1 at 3.19 Å) and 1 Ca at 3.19 Å", "Te3": "6 Sn (1 at 3.16 and 5 at 3.17 Å)"}, "lowest_mixture_of_other_formulas": [{"formula": "SnTe", "space_group": "Fm-3m", "share_of_atoms": 0.8, "formation_energy_eV_per_atom": -0.283, "structure_is_from": "the Materials Project"}, {"formula": "CaTe", "space_group": "Fm-3m", "share_of_atoms": 0.2, "formation_energy_eV_per_atom": -1.927, "structure_is_from": "the Materials Project"}], "energy_above_that_mixture_meV_per_atom": 10}, "structure": {"cell": {"a": 4.479, "c": 31.822}, "sites": [["Ca", "2a", 0, 0, 0], ["Sn", "4e", 0, 0, 0.2007], ["Sn", "4e", 0, 0, 0.3997], ["Te", "2b", 0, 0, 0.5], ["Te", "4e", 0, 0, 0.1003], ["Te", "4e", 0, 0, 0.3]], "relaxed_in": "r²SCAN+rVV10", "before_relaxation": {"source": "a calculated one, made by putting other elements into a structure from the Materials Project or the Crystallography Open Database and relaxing it with the learned potential PET-OMat", "space_group": "I4/mmm", "cell": {"a": 4.532, "c": 32.178}, "sites": [["Ca", "2a", 0, 0, 0], ["Sn", "4e", 0, 0, 0.2008], ["Sn", "4e", 0, 0, 0.4001], ["Te", "2b", 0, 0, 0.5], ["Te", "4e", 0, 0, 0.1], ["Te", "4e", 0, 0, 0.3001]]}}, "notes_on_the_results": {"notes": ["A learned potential took the relaxation's first steps, and DFT finished it. Its relaxation looked for no distortion of lower symmetry, except any that an order of spins or orbitals brings. A separate calculation of its harmonic phonons, in the same method, gave an imaginary mode. That may mean that the crystal would distort at 0 K. These values are for the structure as given.", "With a gap as narrow as this crystal's, r²SCAN+rVV10 can put the wrong valley lowest, as it does in Ge.", "Through its 6 Te, Ca shares edges with 4 Ca and 8 Sn, and corners with 4 Ca (Ca–Te–Ca 180°) and 2 Sn. Through its 6 Te, Sn1 shares edges with 12 Sn, and corners with 1 Ca and 5 Sn (Sn–Te–Sn 179 to 180°). Through its 6 Te, Sn2 shares edges with 4 Ca and 8 Sn, and corners with 6 Sn (Sn–Te–Sn 180°).", "Another structure of this formula, one from Alexandria in space group Immm, lies 8 meV per atom above the crystal.", "No moments survive from a start with parallel spins.", "The band gap is direct, at a point near k = (0.47, 0, 0). Here k is in the reciprocal axes of the conventional cell.", "In r²SCAN+rVV10, a gap as narrow as this crystal's is often half the real one, or less."]}, "run_times": {"relaxation_and_ground_state": ["Our DFT code, r²SCAN+rVV10 single point, 3 runs (10 atoms): from 8 s (49 k-points) to 19 s (144 k-points) on 4 vCPUs (AMD EPYC), summing to 41 s.", "Our DFT code, r²SCAN+rVV10 relaxation (10 atoms, 81 k-points, 4 steps): 8 s on 16 vCPUs (AMD EPYC).", "Our DFT code, r²SCAN+rVV10 single point with band energies (10 atoms, 81 k-points, bands at 60 k-points): 11 s on 16 vCPUs (AMD EPYC).", "Our DFT code, r²SCAN+rVV10 single point with band energies, 5 runs (10 atoms, 81 k-points): from 15 s (bands at 10 k-points) to 21 s (bands at 35 k-points) on 4 vCPUs (AMD EPYC), summing to 91 s.", "Our DFT code, r²SCAN+rVV10+SOC single point with band energies, 2 runs (10 atoms, 49 k-points): 13 s (bands at 10 k-points) and 37 s (with a search for the band edges over many further k-points) on 16 vCPUs (AMD EPYC).", "Together these used 27 vCPU-minutes."]}}